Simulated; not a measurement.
{"material": "amorphous SiSnO₄ on Ga₂AsSb", "family": "amorphous insulators on silicon, germanium and other cubic channels", "design": {"channel": "Ga2AsSb", "host": "Sn", "guest": "Si", "share": 0.5, "nitrogen": 0}, "what": "one periodic stack of amorphous SiSnO₄ and Ga₂AsSb(001), with two interfaces", "formula": "Ga48Sn26As20O116Sb20Si26", "method": "A stack is periodic, with two abrupt interfaces on Ga₂AsSb(001), and has no native oxide, interlayer, hydrogen or fixed charge. Both of the channel's faces end in Ga. The insulator has just enough extra anions to take the electrons of the faces' cut bonds. The channel is an unstrained, ordered cell of eight atoms, and not a random alloy. The insulator was melted and quenched between the faces by the learned potential PET-MAD, with every mass set to 25 u, under restraints that keep the channel whole, its back bonds free of anions, the anions apart and the film unpolarised. Then r²SCAN relaxed it for up to about eight steps at one k-point, with the channel's inner planes held, and lined up the two sides by the potentials at their atoms. The insulator's edges are medians over 6 cells of the glass alone, which PET-MAD quenched and r²SCAN relaxed. They are from PBE0 with 1/ε∞ of exact exchange, in one snapshot of PET-MAD's zero-point and 300 K vibrations. The channel's edges are HSE06's at r²SCAN's lattice, with the valence edge raised as spin–orbit coupling raises r²SCAN's. The code is our DFT code, but for the channel's lattice and spin–orbit shift and the glass's ε∞, which are VASP's.", "check_against_measurements": {"summary": "This method failed its check, against internal photoemission from one group on 12 channels and photoemission from seven groups on silicon. Between channels, a change in the insulator's conduction edge over the channel's valence edge was 0.68 eV off (root mean square), where 0.5 was allowed and predicting no change gives 0.70. A change of insulator was 0.69 eV off for electrons, against 0.64, and 0.87 for holes, against 0.92. Without silica, both were about twice as far off as predicting no change. Against internal photoemission, the conduction edges of insulators other than silica lay 0.5 eV too low on silicon, on average, and 0.5 eV too high on germanium. Barriers for holes were 0.7 eV too high on average, and Al₂O₃'s and HfO₂'s on silicon 0.9 to 2.3 eV too high. Nine of the alloy channels weren't compared, SiGe among them. The channel's gap, which the barrier for electrons subtracts, is unchecked, as are the density, the permittivity and the bonds.", "properties": {}}, "caveats": ["The potential feels no long-range field, and it sets where the ions near the interface end up, and so the interface's dipole. Melting eight pairs again in r²SCAN moved their mean barriers by up to 0.7 eV, and the standard errors leave that out.", "A stack has a gap if r²SCAN gives it over 0.3 eV at its one k-point. The others are averaged in, and the mean is unsound if they are the majority.", "By our own rule, a cell is partly crystallised if its cations' strongest Bragg peak is over half a perfect crystal's. Glassy ones have 0.15 to 0.4 of it, and some lie between.", "The hybrid's gaps of these glasses can miss those of real films by about 2 eV either way. Silica's is 9.9 eV against a measured 8.9 (Afanas'ev and Stesmans, 2000)."], "this_stack": {"electron_barrier_ev": null, "hole_barrier_ev": null, "r2scan_gap_at_one_k_point_ev": 0.094}, "mean_of_all_stacks": {"electron_barrier_ev": null, "hole_barrier_ev": null, "percent_with_a_gap": 10.0}, "partly_crystallised": false, "strongest_bragg_peak_of_the_cations": 0.159, "mean_atom_of_the_channel_faces": {"bonds_to_insulator_anions": 2.062, "bonds_to_insulator_cations": 0.125, "bonds_along_the_face": 0.0, "share_with_under_four_bonds": 0.0}, "largest_force_left_ev_angstrom": 0.12, "quench_ps": 13.8, "structure_from_learned_potential": {"lattice_angstrom": [[11.814, 0.0, 0.0], [0.0, 11.814, 0.0], [0.0, 0.0, 35.748]], "sites_fractional": [["Ga", 0.0215, 0.0231, 0.4105], ["Ga", 0.2185, 0.2301, 0.4146], ["Ga", 0.038, 0.4994, 0.4104], ["Ga", 0.2002, 0.7384, 0.4136], ["Ga", 0.565, 0.0359, 0.425], ["Ga", 0.7235, 0.2731, 0.4122], ["Ga", 0.5227, 0.5047, 0.4032], ["Ga", 0.7253, 0.7296, 0.4126], ["As", 0.1368, 0.3697, 0.368], ["Sb", 0.3832, 0.1151, 0.3796], ["As", 0.1202, 0.8799, 0.3693], ["Sb", 0.3668, 0.6351, 0.3741], ["As", 0.6213, 0.3749, 0.3626], ["Sb", 0.8713, 0.1421, 0.3736], ["As", 0.6315, 0.8836, 0.3755], ["Sb", 0.8747, 0.6125, 0.3733], ["Ga", 0.0107, 0.2508, 0.3304], ["Ga", 0.2479, 0.0019, 0.3328], ["Ga", 0.0031, 0.7474, 0.3322], ["Ga", 0.2472, 0.505, 0.3305], ["Ga", 0.4985, 0.24, 0.3311], ["Ga", 0.7467, 0.006, 0.3328], ["Ga", 0.5079, 0.7557, 0.3337], ["Ga", 0.7424, 0.5031, 0.3285], ["As", 0.125, 0.125, 0.2892], ["Sb", 0.375, 0.375, 0.2892], ["As", 0.125, 0.625, 0.2892], ["Sb", 0.375, 0.875, 0.2892], ["As", 0.625, 0.125, 0.2892], ["Sb", 0.875, 0.375, 0.2892], ["As", 0.625, 0.625, 0.2892], ["Sb", 0.875, 0.875, 0.2892], ["Ga", 0.0087, 0.0, 0.2478], ["Ga", 0.2413, 0.25, 0.2478], ["Ga", 0.0087, 0.5, 0.2478], ["Ga", 0.2413, 0.75, 0.2478], ["Ga", 0.5087, 0.0, 0.2478], ["Ga", 0.7413, 0.25, 0.2478], ["Ga", 0.5087, 0.5, 0.2478], ["Ga", 0.7413, 0.75, 0.2478], ["As", 0.125, 0.375, 0.2065], ["Sb", 0.375, 0.125, 0.2065], ["As", 0.125, 0.875, 0.2065], ["Sb", 0.375, 0.625, 0.2065], ["As", 0.625, 0.375, 0.2065], ["Sb", 0.875, 0.125, 0.2065], ["As", 0.625, 0.875, 0.2065], ["Sb", 0.875, 0.625, 0.2065], ["Ga", 0.0087, 0.25, 0.1652], ["Ga", 0.2413, 0.0, 0.1652], ["Ga", 0.0087, 0.75, 0.1652], ["Ga", 0.2413, 0.5, 0.1652], ["Ga", 0.5087, 0.25, 0.1652], ["Ga", 0.7413, 0.0, 0.1652], ["Ga", 0.5087, 0.75, 0.1652], ["Ga", 0.7413, 0.5, 0.1652], ["As", 0.125, 0.125, 0.1239], ["Sb", 0.375, 0.375, 0.1239], ["As", 0.125, 0.625, 0.1239], ["Sb", 0.375, 0.875, 0.1239], ["As", 0.625, 0.125, 0.1239], ["Sb", 0.875, 0.375, 0.1239], ["As", 0.625, 0.625, 0.1239], ["Sb", 0.875, 0.875, 0.1239], ["Ga", 0.012, 0.996, 0.0826], ["Ga", 0.2492, 0.2451, 0.0828], ["Ga", 0.0098, 0.5003, 0.0826], ["Ga", 0.2511, 0.7407, 0.0808], ["Ga", 0.5112, 0.9987, 0.0829], ["Ga", 0.7439, 0.2494, 0.0818], ["Ga", 0.5073, 0.4994, 0.0775], ["Ga", 0.7489, 0.7431, 0.084], ["As", 0.1371, 0.3785, 0.0466], ["Sb", 0.391, 0.128, 0.0388], ["As", 0.1225, 0.8611, 0.044], ["Sb", 0.3921, 0.6385, 0.0341], ["As", 0.6388, 0.3708, 0.0377], ["Sb", 0.8886, 0.1317, 0.0417], ["As", 0.6369, 0.8735, 0.0469], ["Sb", 0.8873, 0.6328, 0.0406], ["Ga", 0.0387, 0.2521, 0.0037], ["Ga", 0.2342, 0.9973, 0.0104], ["Ga", 0.0418, 0.7205, 0.9925], ["Ga", 0.2369, 0.5085, 0.0012], ["Ga", 0.5652, 0.2136, 0.9959], ["Ga", 0.7518, 0.9976, 0.0071], ["Ga", 0.5662, 0.758, 0.9935], ["Ga", 0.7404, 0.5292, 0.998], ["O", 0.5515, 0.0976, 0.7696], ["O", 0.9395, 0.9817, 0.7954], ["O", 0.7748, 0.248, 0.7261], ["O", 0.1174, 0.6185, 0.425], ["O", 0.4942, 0.1598, 0.7019], ["O", 0.8736, 0.4329, 0.8396], ["Si", 0.857, 0.2437, 0.5988], ["Sn", 0.2741, 0.3986, 0.6487], ["Si", 0.3862, 0.2244, 0.8536], ["Si", 0.9984, 0.7961, 0.5294], ["O", 0.8088, 0.5178, 0.6711], ["O", 0.9192, 0.8636, 0.8702], ["O", 0.8568, 0.2522, 0.4747], ["Si", 0.6574, 0.9793, 0.5097], ["Si", 0.1721, 0.5086, 0.8042], ["O", 0.8313, 0.106, 0.6775], ["Si", 0.9056, 0.3953, 0.9407], ["O", 0.881, 0.2707, 0.5553], ["O", 0.9446, 0.6363, 0.8606], ["Sn", 0.5942, 0.7803, 0.8396], ["Si", 0.8506, 0.887, 0.4684], ["O", 0.0377, 0.1051, 0.5147], ["Sn", 0.0046, 0.1454, 0.7867], ["O", 0.7137, 0.7596, 0.5952], ["Sn", 0.9319, 0.9167, 0.9265], ["O", 0.5831, 0.8474, 0.6478], ["O", 0.0009, 0.1277, 0.8431], ["Si", 0.9187, 0.5561, 0.5302], ["O", 0.3289, 0.1498, 0.5305], ["O", 0.6052, 0.1105, 0.9003], ["O", 0.6961, 0.9956, 0.6058], ["O", 0.5717, 0.3128, 0.7473], ["O", 0.6627, 0.6513, 0.7065], ["Si", 0.2962, 0.6815, 0.6815], ["O", 0.0057, 0.331, 0.9628], ["Sn", 0.8808, 0.7098, 0.605], ["Sn", 0.3556, 0.2906, 0.9384], ["O", 0.3688, 0.2388, 0.7586], ["O", 0.9679, 0.1239, 0.733], ["O", 0.614, 0.3903, 0.8796], ["O", 0.3222, 0.2479, 0.6648], ["O", 0.2359, 0.1776, 0.9287], ["Si", 0.5551, 0.5861, 0.4694], ["O", 0.9302, 0.1278, 0.6062], ["Sn", 0.6591, 0.6949, 0.5435], ["O", 0.52, 0.464, 0.4518], ["Sn", 0.1791, 0.1722, 0.4965], ["O", 0.2853, 0.2539, 0.8263], ["O", 0.8172, 0.6148, 0.5574], ["O", 0.7409, 0.7269, 0.8589], ["O", 0.5486, 0.8648, 0.9582], ["O", 0.2451, 0.8027, 0.4562], ["Si", 0.6799, 0.345, 0.7213], ["Si", 0.9001, 0.8693, 0.771], ["Sn", 0.3793, 0.307, 0.5498], ["O", 0.5409, 0.9994, 0.4774], ["O", 0.6516, 0.0892, 0.9788], ["O", 0.2054, 0.3961, 0.7792], ["O", 0.6342, 0.6269, 0.9827], ["O", 0.4455, 0.6548, 0.4852], ["Si", 0.2323, 0.8693, 0.4942], ["Si", 0.7725, 0.5693, 0.7122], ["O", 0.1822, 0.7207, 0.705], ["O", 0.7327, 0.0815, 0.5329], ["O", 0.3808, 0.3174, 0.8863], ["O", 0.344, 0.8544, 0.5216], ["O", 0.1137, 0.1269, 0.433], ["O", 0.0023, 0.8231, 0.7425], ["O", 0.7842, 0.2234, 0.8588], ["O", 0.5324, 0.2531, 0.5587], ["O", 0.2341, 0.5961, 0.5531], ["Sn", 0.633, 0.9482, 0.7691], ["Sn", 0.5478, 0.7045, 0.7415], ["O", 0.8847, 0.7737, 0.8037], ["O", 0.3612, 0.0168, 0.6711], ["Si", 0.9716, 0.5006, 0.8615], ["O", 0.8611, 0.4747, 0.4997], ["O", 0.5875, 0.9015, 0.8815], ["O", 0.1204, 0.4135, 0.6254], ["O", 0.5163, 0.2418, 0.8348], ["O", 0.874, 0.3649, 0.6204], ["O", 0.8844, 0.2611, 0.7926], ["O", 0.4877, 0.1376, 0.6265], ["Sn", 0.9136, 0.0081, 0.6445], ["O", 0.9021, 0.8747, 0.5105], ["O", 0.6899, 0.3611, 0.8108], ["Sn", 0.86, 0.0437, 0.8493], ["Si", 0.418, 0.1436, 0.6648], ["O", 0.1362, 0.6062, 0.9826], ["Si", 0.1609, 0.0781, 0.9475], ["O", 0.311, 0.3997, 0.9746], ["Sn", 0.6039, 0.1269, 0.5861], ["O", 0.8064, 0.2966, 0.9363], ["O", 0.2392, 0.9716, 0.9604], ["O", 0.4188, 0.4422, 0.5223], ["O", 0.324, 0.4029, 0.5953], ["Si", 0.5784, 0.3692, 0.8361], ["O", 0.9835, 0.6673, 0.5138], ["O", 0.5156, 0.9169, 0.8128], ["O", 0.9776, 0.6073, 0.6308], ["O", 0.64, 0.7683, 0.7843], ["O", 0.7765, 0.4036, 0.4336], ["O", 0.4497, 0.6091, 0.7718], ["O", 0.1612, 0.175, 0.7721], ["O", 0.2894, 0.5618, 0.8206], ["O", 0.2017, 0.3155, 0.5394], ["Si", 0.4953, 0.2, 0.7452], ["Sn", 0.4081, 0.0084, 0.5146], ["O", 0.3067, 0.5491, 0.6691], ["O", 0.5477, 0.0105, 0.5458], ["O", 0.0463, 0.041, 0.9262], ["O", 0.6656, 0.8463, 0.5211], ["O", 0.0032, 0.7882, 0.9496], ["O", 0.0718, 0.5087, 0.6982], ["O", 0.786, 0.9094, 0.749], ["O", 0.8252, 0.8579, 0.6404], ["O", 0.7978, 0.7696, 0.4544], ["Si", 0.4241, 0.5773, 0.8148], ["O", 0.0484, 0.9355, 0.6623], ["Si", 0.8728, 0.7467, 0.8481], ["O", 0.2604, 0.2707, 0.4617], ["O", 0.0924, 0.479, 0.8406], ["O", 0.7212, 0.2303, 0.6072], ["Sn", 0.3907, 0.6006, 0.5347], ["O", 0.9516, 0.9307, 0.4426], ["O", 0.8428, 0.4968, 0.9622], ["O", 0.8098, 0.0204, 0.9034], ["O", 0.7089, 0.0179, 0.8231], ["O", 0.1071, 0.5999, 0.7786], ["O", 0.318, 0.7819, 0.6506], ["O", 0.9607, 0.2987, 0.6859], ["O", 0.7318, 0.4633, 0.7377], ["Sn", 0.9698, 0.4503, 0.6588], ["Sn", 0.5516, 0.0431, 0.8489], ["Sn", 0.8791, 0.1535, 0.5174], ["O", 0.8771, 0.6364, 0.7305], ["Sn", 0.16, 0.4531, 0.5695], ["O", 0.9993, 0.4056, 0.448], ["O", 0.6544, 0.5919, 0.5001], ["O", 0.537, 0.876, 0.7266], ["Sn", 0.6525, 0.9655, 0.9308], ["Si", 0.8876, 0.2001, 0.7057], ["O", 0.7925, 0.9153, 0.964], ["O", 0.2512, 0.008, 0.485], ["Si", 0.8745, 0.3863, 0.465], ["O", 0.6015, 0.6414, 0.4279], ["Sn", 0.1315, 0.9253, 0.7111], ["O", 0.6265, 0.1718, 0.4307], ["O", 0.4854, 0.4564, 0.8224], ["Sn", 0.6797, 0.2604, 0.9051], ["O", 0.128, 0.1251, 0.9912], ["O", 0.4137, 0.7151, 0.7053], ["O", 0.4738, 0.6692, 0.8444], ["O", 0.6367, 0.3559, 0.6786], ["Sn", 0.6878, 0.4243, 0.6299], ["O", 0.5231, 0.2691, 0.9497], ["O", 0.1206, 0.8445, 0.5181], ["O", 0.0035, 0.4871, 0.5566], ["O", 0.512, 0.6604, 0.5667], ["Si", 0.2551, 0.2675, 0.7826], ["Sn", 0.4434, 0.8714, 0.6763], ["O", 0.966, 0.4482, 0.9035], ["Si", 0.8138, 0.3189, 0.8251], ["O", 0.9786, 0.8063, 0.5743], ["Sn", 0.0444, 0.6427, 0.73], ["Si", 0.6918, 0.8716, 0.623], ["O", 0.3963, 0.0908, 0.8624], ["O", 0.7511, 0.9834, 0.4727]]}, "structure_after_r2scan": {"lattice_angstrom": [[11.814, 0.0, 0.0], [0.0, 11.814, 0.0], [0.0, 0.0, 35.748]], "sites_fractional": [["Ga", 0.0152, 0.0173, 0.4106], ["Ga", 0.2097, 0.226, 0.4159], ["Ga", 0.0305, 0.4937, 0.412], ["Ga", 0.1968, 0.7346, 0.4151], ["Ga", 0.609, 0.0161, 0.4332], ["Ga", 0.7179, 0.2699, 0.4118], ["Ga", 0.5172, 0.4951, 0.4037], ["Ga", 0.7167, 0.719, 0.4143], ["As", 0.1312, 0.3665, 0.3683], ["Sb", 0.3753, 0.116, 0.3785], ["As", 0.119, 0.8777, 0.37], ["Sb", 0.3635, 0.6306, 0.3757], ["As", 0.6179, 0.3728, 0.3617], ["Sb", 0.8683, 0.1412, 0.3736], ["As", 0.6282, 0.8812, 0.3769], ["Sb", 0.8713, 0.6123, 0.3742], ["Ga", 0.0079, 0.2476, 0.33], ["Ga", 0.2447, 0.0023, 0.3324], ["Ga", 0.0015, 0.7457, 0.3325], ["Ga", 0.2445, 0.5031, 0.3311], ["Ga", 0.4951, 0.2361, 0.3307], ["Ga", 0.7445, 0.0042, 0.3332], ["Ga", 0.5025, 0.7508, 0.334], ["Ga", 0.7416, 0.5024, 0.3287], ["As", 0.125, 0.125, 0.2892], ["Sb", 0.375, 0.375, 0.2892], ["As", 0.125, 0.625, 0.2892], ["Sb", 0.375, 0.875, 0.2892], ["As", 0.625, 0.125, 0.2892], ["Sb", 0.875, 0.375, 0.2892], ["As", 0.625, 0.625, 0.2892], ["Sb", 0.875, 0.875, 0.2892], ["Ga", 0.0087, 0.0, 0.2478], ["Ga", 0.2413, 0.25, 0.2478], ["Ga", 0.0087, 0.5, 0.2478], ["Ga", 0.2413, 0.75, 0.2478], ["Ga", 0.5087, 0.0, 0.2478], ["Ga", 0.7413, 0.25, 0.2478], ["Ga", 0.5087, 0.5, 0.2478], ["Ga", 0.7413, 0.75, 0.2478], ["As", 0.125, 0.375, 0.2065], ["Sb", 0.375, 0.125, 0.2065], ["As", 0.125, 0.875, 0.2065], ["Sb", 0.375, 0.625, 0.2065], ["As", 0.625, 0.375, 0.2065], ["Sb", 0.875, 0.125, 0.2065], ["As", 0.625, 0.875, 0.2065], ["Sb", 0.875, 0.625, 0.2065], ["Ga", 0.0087, 0.25, 0.1652], ["Ga", 0.2413, 0.0, 0.1652], ["Ga", 0.0087, 0.75, 0.1652], ["Ga", 0.2413, 0.5, 0.1652], ["Ga", 0.5087, 0.25, 0.1652], ["Ga", 0.7413, 0.0, 0.1652], ["Ga", 0.5087, 0.75, 0.1652], ["Ga", 0.7413, 0.5, 0.1652], ["As", 0.125, 0.125, 0.1239], ["Sb", 0.375, 0.375, 0.1239], ["As", 0.125, 0.625, 0.1239], ["Sb", 0.375, 0.875, 0.1239], ["As", 0.625, 0.125, 0.1239], ["Sb", 0.875, 0.375, 0.1239], ["As", 0.625, 0.625, 0.1239], ["Sb", 0.875, 0.875, 0.1239], ["Ga", 0.0096, 0.9984, 0.0827], ["Ga", 0.2482, 0.2462, 0.0824], ["Ga", 0.0078, 0.5022, 0.0827], ["Ga", 0.2485, 0.7418, 0.0814], ["Ga", 0.5083, 0.0011, 0.0832], ["Ga", 0.7416, 0.2504, 0.0819], ["Ga", 0.5054, 0.5008, 0.0781], ["Ga", 0.7474, 0.7428, 0.084], ["As", 0.1311, 0.377, 0.0461], ["Sb", 0.3846, 0.1247, 0.0378], ["As", 0.117, 0.8598, 0.0444], ["Sb", 0.3846, 0.6357, 0.0342], ["As", 0.6312, 0.3699, 0.0378], ["Sb", 0.8815, 0.1288, 0.0414], ["As", 0.631, 0.8721, 0.0481], ["Sb", 0.8831, 0.6312, 0.0399], ["Ga", 0.0278, 0.2508, 0.0037], ["Ga", 0.2268, 0.9952, 0.0098], ["Ga", 0.0352, 0.7244, 0.9923], ["Ga", 0.2271, 0.5046, 0.0006], ["Ga", 0.5543, 0.2121, 0.9956], ["Ga", 0.7424, 0.9953, 0.0072], ["Ga", 0.5519, 0.757, 0.9955], ["Ga", 0.7279, 0.5244, 0.9989], ["O", 0.5253, 0.088, 0.7683], ["O", 0.9109, 0.975, 0.7944], ["O", 0.7445, 0.2448, 0.7286], ["O", 0.1156, 0.6114, 0.4239], ["O", 0.4627, 0.1542, 0.7015], ["O", 0.8401, 0.4316, 0.841], ["Si", 0.8269, 0.2446, 0.5996], ["Sn", 0.2417, 0.3915, 0.6497], ["Si", 0.3605, 0.213, 0.8546], ["Si", 0.9755, 0.8014, 0.5306], ["O", 0.7776, 0.5136, 0.6728], ["O", 0.8947, 0.8579, 0.8706], ["O", 0.847, 0.2498, 0.4764], ["Si", 0.6371, 0.9744, 0.513], ["Si", 0.1479, 0.4998, 0.8048], ["O", 0.7948, 0.1043, 0.678], ["Si", 0.8886, 0.3913, 0.9409], ["O", 0.8543, 0.2722, 0.5563], ["O", 0.9208, 0.6314, 0.8608], ["Sn", 0.5677, 0.7719, 0.8415], ["Si", 0.8341, 0.8828, 0.4672], ["O", 0.0227, 0.105, 0.5171], ["Sn", 0.9754, 0.138, 0.7861], ["O", 0.6852, 0.7571, 0.5965], ["Sn", 0.9165, 0.9152, 0.9263], ["O", 0.5512, 0.8474, 0.6482], ["O", 0.9761, 0.1185, 0.8424], ["Si", 0.8976, 0.5594, 0.531], ["O", 0.3079, 0.1463, 0.5323], ["O", 0.5876, 0.1048, 0.9014], ["O", 0.6722, 0.9943, 0.6085], ["O", 0.5381, 0.3049, 0.7479], ["O", 0.6339, 0.649, 0.7081], ["Si", 0.265, 0.6745, 0.6819], ["O", 0.9903, 0.3298, 0.9632], ["Sn", 0.8541, 0.7103, 0.6065], ["Sn", 0.3429, 0.2875, 0.9381], ["O", 0.3389, 0.2243, 0.7591], ["O", 0.9352, 0.1188, 0.7327], ["O", 0.5901, 0.3798, 0.879], ["O", 0.2855, 0.2395, 0.6656], ["O", 0.2201, 0.1772, 0.9296], ["Si", 0.54, 0.5793, 0.4697], ["O", 0.9, 0.1285, 0.6071], ["Sn", 0.6364, 0.6916, 0.5446], ["O", 0.5092, 0.4556, 0.4524], ["Sn", 0.1618, 0.1702, 0.4968], ["O", 0.2576, 0.2323, 0.827], ["O", 0.7946, 0.6147, 0.5584], ["O", 0.7161, 0.72, 0.8595], ["O", 0.5334, 0.8678, 0.9615], ["O", 0.2216, 0.7972, 0.4598], ["Si", 0.6473, 0.3391, 0.7228], ["Si", 0.8701, 0.8619, 0.771], ["Sn", 0.3568, 0.3044, 0.5509], ["O", 0.5278, 0.9993, 0.4806], ["O", 0.6421, 0.0878, 0.9792], ["O", 0.1842, 0.386, 0.7812], ["O", 0.6265, 0.6292, 0.9854], ["O", 0.4272, 0.6474, 0.4837], ["Si", 0.2128, 0.868, 0.4969], ["Si", 0.7412, 0.564, 0.7141], ["O", 0.1495, 0.7149, 0.7045], ["O", 0.7207, 0.0727, 0.5317], ["O", 0.357, 0.3125, 0.8853], ["O", 0.3264, 0.8544, 0.5237], ["O", 0.1024, 0.124, 0.4342], ["O", 0.9707, 0.8146, 0.7421], ["O", 0.7636, 0.2175, 0.8588], ["O", 0.5076, 0.2446, 0.5593], ["O", 0.2124, 0.5913, 0.5522], ["Sn", 0.6026, 0.9386, 0.7704], ["Sn", 0.5159, 0.6969, 0.7428], ["O", 0.8571, 0.7678, 0.8042], ["O", 0.3286, 0.0082, 0.6727], ["Si", 0.9445, 0.4952, 0.8612], ["O", 0.847, 0.4758, 0.4999], ["O", 0.5689, 0.8938, 0.8837], ["O", 0.0903, 0.41, 0.6253], ["O", 0.4896, 0.2294, 0.8346], ["O", 0.8421, 0.367, 0.6206], ["O", 0.8674, 0.2638, 0.7933], ["O", 0.4499, 0.1318, 0.6269], ["Sn", 0.8796, 0.0084, 0.6451], ["O", 0.8876, 0.8858, 0.5091], ["O", 0.6635, 0.3478, 0.8103], ["Sn", 0.8345, 0.0376, 0.8494], ["Si", 0.382, 0.1359, 0.6659], ["O", 0.1319, 0.611, 0.9843], ["Si", 0.1462, 0.0759, 0.9481], ["O", 0.3056, 0.4077, 0.9711], ["Sn", 0.5737, 0.1235, 0.59], ["O", 0.7878, 0.294, 0.937], ["O", 0.2254, 0.9691, 0.9598], ["O", 0.4024, 0.439, 0.5244], ["O", 0.2961, 0.3956, 0.5968], ["Si", 0.5522, 0.357, 0.8358], ["O", 0.9583, 0.6733, 0.5146], ["O", 0.4889, 0.9109, 0.8154], ["O", 0.9472, 0.6086, 0.6337], ["O", 0.6086, 0.7608, 0.7856], ["O", 0.7674, 0.3999, 0.4342], ["O", 0.4197, 0.6029, 0.7737], ["O", 0.1308, 0.1678, 0.7715], ["O", 0.2633, 0.5521, 0.8229], ["O", 0.1795, 0.3148, 0.5385], ["Si", 0.4653, 0.1901, 0.7453], ["Sn", 0.3903, 0.0082, 0.5158], ["O", 0.2758, 0.5418, 0.6696], ["O", 0.5297, 0.0047, 0.5483], ["O", 0.0296, 0.0402, 0.9275], ["O", 0.654, 0.8421, 0.5221], ["O", 0.9931, 0.7902, 0.9495], ["O", 0.041, 0.5023, 0.6988], ["O", 0.7545, 0.9005, 0.7496], ["O", 0.7958, 0.8541, 0.6423], ["O", 0.785, 0.7611, 0.4568], ["Si", 0.398, 0.5673, 0.8167], ["O", 0.0163, 0.9371, 0.6621], ["Si", 0.8475, 0.7412, 0.8487], ["O", 0.2497, 0.2662, 0.4631], ["O", 0.0623, 0.4697, 0.8394], ["O", 0.6917, 0.2294, 0.608], ["Sn", 0.3683, 0.5981, 0.5334], ["O", 0.9265, 0.9271, 0.4385], ["O", 0.8282, 0.4944, 0.9626], ["O", 0.7924, 0.0185, 0.9041], ["O", 0.6828, 0.0123, 0.824], ["O", 0.0869, 0.5912, 0.778], ["O", 0.29, 0.7741, 0.651], ["O", 0.9255, 0.295, 0.6858], ["O", 0.6942, 0.4594, 0.739], ["Sn", 0.9386, 0.4477, 0.6595], ["Sn", 0.5286, 0.0351, 0.8517], ["Sn", 0.8646, 0.1524, 0.5198], ["O", 0.8487, 0.624, 0.7332], ["Sn", 0.1374, 0.45, 0.5697], ["O", 0.9899, 0.4019, 0.4499], ["O", 0.6361, 0.5889, 0.5013], ["O", 0.5044, 0.8677, 0.7279], ["Sn", 0.6375, 0.963, 0.9322], ["Si", 0.854, 0.1967, 0.7064], ["O", 0.7793, 0.9103, 0.9643], ["O", 0.2334, 0.0052, 0.4861], ["Si", 0.8636, 0.3841, 0.4662], ["O", 0.591, 0.6337, 0.4284], ["Sn", 0.0997, 0.9172, 0.7105], ["O", 0.6167, 0.1643, 0.4261], ["O", 0.4598, 0.4457, 0.8224], ["Sn", 0.6615, 0.2557, 0.9057], ["O", 0.1176, 0.1229, 0.992], ["O", 0.381, 0.7061, 0.7068], ["O", 0.4504, 0.6577, 0.8464], ["O", 0.6083, 0.3483, 0.6797], ["Sn", 0.6581, 0.4245, 0.6327], ["O", 0.512, 0.2675, 0.9491], ["O", 0.1016, 0.8452, 0.5216], ["O", 0.9824, 0.493, 0.5582], ["O", 0.486, 0.6631, 0.5656], ["Si", 0.2276, 0.2552, 0.7836], ["Sn", 0.4122, 0.8634, 0.6777], ["O", 0.9453, 0.4429, 0.9031], ["Si", 0.7891, 0.3143, 0.8253], ["O", 0.9459, 0.8104, 0.5749], ["Sn", 0.0155, 0.6356, 0.7311], ["Si", 0.6631, 0.868, 0.6247], ["O", 0.3747, 0.0822, 0.867], ["O", 0.7251, 0.9738, 0.4694]]}, "definitions": "The barrier for holes is the channel's valence edge less the insulator's, and that for electrons is the insulator's conduction edge less the channel's. By our own rule, the glass's valence edge passes over one filled level for every 20 anions, which in oxides usually puts it 0.2 to 0.7 eV under the highest, and with nitrogen can put it further. Its conduction edge passes over up to as many empty levels that are spread over fewer than ten atoms.", "notes_on_the_results": {"why_null": "Most of this design's stacks have no gap, so charge can cross their interfaces and pin the line-up. The mean barriers are left null, as are those of each stack with no gap."}, "run_times": ["r²SCAN and HSE06 on the channel's crystal in our DFT code (8 atoms): 91 s on 16 vCPUs (AMD EPYC).", "melt, quench and vibrations of the glass with PET-MAD, 6 runs (114 atoms): 2,376 to 2,597 s each on 4 vCPUs (AMD EPYC).", "r²SCAN relaxation of the glass in our DFT code, 6 runs (114 atoms): 171 to 1,532 s each on 16 vCPUs (AMD EPYC, Intel Xeon).", "levels of the glass in our DFT code, once with HSE06 and twice with dielectric-dependent PBE0, 6 runs (114 atoms): 334 to 746 s each on 16 vCPUs (AMD EPYC, Intel Xeon).", "melt and quench of the insulator on the channel with PET-MAD, 10 runs (256 atoms): 455 to 1,346 s each on 16 vCPUs (AMD EPYC, Intel Xeon).", "r²SCAN relaxation of the stack in our DFT code, 10 runs (256 atoms): 299 to 738 s each on 16 vCPUs (AMD EPYC, Intel Xeon)."]}